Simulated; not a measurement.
{"formula": "NpH3", "space_group": "Cmc2_1", "property": "magnetic ground state among collinear orders", "method": {"name": "r²SCAN", "program": "dft", "known_error": "On compounds of Ce, Yb and the actinides in our tests, it told rightly whether a magnet has a net moment or is an antiferromagnet in 29 of 41, and gave moments to 30 of 43 that have no magnetic order."}, "notes": ["The moments are spins alone, and a site's is that within a sphere whose radius is about 0.4 of its atom's shortest bond.", "A label such as Np2 counts that element's sites, in the structure's order.", "The values with spin–orbit coupling rest on a further run, with no atom moved and the spins started along c. All the others leave it out.", "A partly filled 5f shell has several states in r²SCAN, and a calculation can end in one that is up to 0.1 eV per atom above the lowest, with another gap and another ranking of the magnetic orders. An order of the 5f electrons can distort a crystal far more here than it really does: in our tests it strained a cubic one by 3.5%.", "The moments on neptunium are the spins alone, without the orbital moment, which opposes the spin and is usually as large or larger. The real moments on neptunium, and their order, may be quite different, or they may vanish.", "r²SCAN puts the filled 5f levels of neptunium too high and the empty ones too low, so the real gap may be much wider than r²SCAN's.", "The ground state's two gaps alone don't show whether spin–orbit coupling has inverted the bands.", "With spin–orbit coupling a gap in r²SCAN is usually too narrow, unless the bands are inverted, so it needn't be nearer the real one than the gap without."], "caution": "Some of these results are doubtful; see the notes after them.", "structure": {"cell": {"a": 11.281, "b": 6.524, "c": 6.725}, "sites": [["Np", "4a", 0, 0.1667, 0], ["Np", "8b", 0.166, 0.3347, 0.5002], ["H", "4a", 0, 0.1527, 0.3424], ["H", "4a", 0, 0.1954, 0.6574], ["H", "4a", 0, 0.4981, 0.9392], ["H", "8b", 0.1517, 0.3469, 0.1574], ["H", "8b", 0.1665, 0.0008, 0.5864], ["H", "8b", 0.1733, 0.3253, 0.8426]], "relaxed_in": "r²SCAN", "starting_structure": "a calculated one from the Materials Project"}, "values": {"magnetic_order": "ferrimagnetic", "kind_of_order_is_decided_in_this_method": false, "net_moment_μB_per_formula_unit": 1.33, "magnetisation_T": 0.38, "site_moments_μB": {"Np2": 3.16, "Np1": -3.14}, "with_spin_orbit": {"sizes_of_spin_moments_μB": {"Np": 3.01}, "net_spin_moment_μB_per_formula_unit": 1.29}, "without_it_on_the_same_k_points": {"sizes_of_spin_moments_μB": {"Np": 3.16}, "net_spin_moment_μB_per_formula_unit": 1.33}, "list_of_orders_from_another_structure_or_filling": [{"order": "spins opposed in none of the Np–Np pairs at 3.76 Å, half at 4.00 Å and half at 4.04 Å", "energy_meV_per_magnetic_atom": -5.4}, {"order": "spins opposed in none of the Np–Np pairs at 3.76 Å, all at 4.00 Å and all at 4.04 Å", "energy_meV_per_magnetic_atom": -5.1}, {"order": "spins opposed in 2/3 of the Np–Np pairs at 3.76 Å, all at 4.00 Å and 1/3 at 4.04 Å", "energy_meV_per_magnetic_atom": -4.8}, {"order": "the ground state's order (spins opposed in 2/3 of the Np–Np pairs at 3.76 Å, 2/3 at 4.00 Å and 1/3 at 4.04 Å)", "energy_meV_per_magnetic_atom": -4.2}, {"order": "parallel spins", "energy_meV_per_magnetic_atom": 0}]}, "ground_state": {"method": "r²SCAN", "program": "dft", "energy_above_hull_meV_per_atom": 41}, "notes_on_the_results": {"notes": ["By their coarse meshes of k-points, the list's energies can be several meV off.", "The runs in the list of orders had another structure, spin state or filling of the orbitals than the ground state, so their energies don't measure the coupling of its spins.", "The crystal's relaxation moved far from the starting structure.", "The crystal's structure is within 0.1 Å of space group P6_3cm.", "The crystal's relaxation began in space group P-3c1 with 24 atoms in the primitive cell, and didn't keep that symmetry.", "The crystal lies 41 meV per atom above another structure of this formula, one built by analogy with a form of UH₃, in space group Pm-3n.", "The magnetic order is undecided, since the order that was lowest in rougher runs has no final run on this structure. The values are for the lowest that has one. Spins are parallel out to 3.75 Å, and opposed in all of the Np1–Np2 pairs at 3.76 Å and in none of the Np2–Np2 pairs at 3.77 Å.", "This is the lowest state found from 13 collinear starts. The list's distances and energies, per Np, are from rougher runs with fewer k-points, on the structure to which parallel spins first relaxed. With the two compared states relaxed and with the full k-points, this state lies 13.2 meV per Np below parallel spins. The order that is lowest in the list ends 30 meV per Np above this one. It seems to lack the change of structure that this one has. So that difference may be no coupling of the spins, and the pattern of the opposed spins is in doubt. The list leaves out further states, from −1.9 up. In the list, the state at 0 is a metal.", "Parallel spins gain 22 meV per Np by a distortion that changes the crystal's symmetry, to which an opposed order led, and the comparison allows for that. Much of that gain may come from another filling of the f orbitals, and not from the atoms' moves."]}}